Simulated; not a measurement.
{"reaction": "[Ge(H₂O)₄]²⁺ + C₂O₄²⁻ ⇌ [Ge(C₂O₄)(H₂O)] + 3 H₂O", "what": "Binding of C₂O₄²⁻, to give Ge(II) with 1 × oxalate, at a net charge of 0", "ligand": {"name": "oxalate", "as_a_neutral_molecule": "C₂H₂O₄", "SMILES_without_its_movable_protons,_and_with_its_donors_numbered": "[O-:1]C(=[O:2])C([O-:3])=[O:4]"}, "about": "An equilibrium in water at 25 °C and infinite dilution, of the sort that decides what wet etches, cleans and polishes dissolve and keep in solution. A complex here has one central atom, and is given in its lowest form found, with whatever number of bound waters that has. Ions and ligands are crossed to fill series, so many of these species would really precipitate, polymerise or react further, or form too slowly to be seen, and none of that is considered.", "series": ["Binding of C₂O₄²⁻, to give M(II) with 1 × oxalate, at a net charge of 0", "Binding of L, with a charge of −2, to give Ge(II) with 1 × L, at a net charge of 0", "Binding of C₂O₄²⁻, to give Ge(II) with n × oxalate, at a net charge of +2 − 2n"], "method": {"solvent": "There are two models of the water, both inside a continuum. The fuller one gives each solute 12 explicit outer waters, beyond any that are bound to its centre. The other has no outer waters. The continuum has no hydrogen bonds, and hydrates small or highly charged ions too weakly, so without outer waters a reaction that neutralises charge is often too favourable by many powers of ten.", "structures": "The learned potential OrbMol-v2, with a cheap continuum and corrections from DFT, searched the number of bound waters, the donors, the protons' places, the shape and the conformation. The lowest forms were then relaxed in B3LYP-D4 by PySCF, in C-PCM water with SMD's radii, with def2-SVP on H to F, def2-TZVP on heavier atoms (less the main groups' f functions), and diffuse functions on N, chalcogens and halogens. They were ranked by their free energy in ωB97M-V, the main method, less 8 kJ/mol for each bound water, which is our estimate of its gain from outer waters. The lowest was given outer waters, as were any close second and any likely form with one or two more bound waters, which may last only among outer ones. The lowest of those was then taken, by that method and the potential's vibrations, or by DFT's own where those were in doubt. It's used in every method. The model with no outer waters uses the form from which that cluster was begun, which needn't be its own lowest. Except under its clusters, a species is described below as it is with no outer waters.", "outer_waters": "The learned potential searched about 250 arrangements of the outer waters on that form, and B3LYP-D4 relaxed the whole of the likeliest cluster in which the solute keeps its protons and ligands. Its vibrations are from one-sided differences of DFT's forces, less the potential's estimate of their anharmonic error. A solute X has the chemical potential of X(H₂O)₁₂, less that of (H₂O)₁₂ at a twelfth of the liquid's concentration. One minimum so stands for the liquid's many arrangements. Bound waters may come off as it relaxes, which leaves more than 12 outer ones, and those further ones are subtracted at water's own chemical potential. The solute's conformation isn't searched again among the waters, so it may keep an inner hydrogen bond that they would really open. A free ligand, or an ion with only water's ligands, usually has the mean of two or three independent searches. Any CCSD(T) value with outer waters is ωB97M-V's, plus what CCSD(T) changes in the reaction without them, in which each proton is for this counted as H₃O⁺ less H₂O. There is none if a species has another form among the waters.", "free_energies": "All methods share the terms for nuclear motion: a rigid rotor with B3LYP-D4's unscaled harmonic vibrations, from differences of its forces, with Grimme's free-rotor entropy for modes under about 100 cm⁻¹. Small imaginary wavenumbers, which waters' nearly free turns often give, count as real. The terms include the spin's multiplicity and the symmetry number, which for a complex and its clusters is that of its donors on the nearest ideal polyhedron, halved if it's chiral and its ligand isn't. A linear complex has the whole molecule's, if that is larger. Other forms, conformers and orbital degeneracy aren't counted. Solutes are at 1 mol/L, and water is the pure liquid.", "energies": "Final energies are single points by PySCF, in the def2-TZVPD basis with density fitting, in SMD's continuum of water at 25 °C, with SMD18's radii for Br and I and at least 2 Å for each metal. Elements past Kr have def2's scalar-relativistic core potentials, and there is no other relativity, no spin–orbit coupling and no counterpoise correction. The second continuum is C-PCM, with 1.2 times the van der Waals radii (1.32 Å for H, and at least 2.4 Å for metals) and no surface tensions. The values in a vacuum are on the same structures. There most ions with two or more negative charges don't bind their last electrons, which only the basis holds in. CCSD(T) is a composite estimate of its basis limit in a vacuum, with ωB97M-V's solvation energy added: Hartree–Fock in quadruple zeta, MP2's correlation extrapolated from triple and quadruple zeta (both by PySCF), and Psi4's DLPNO-CCSD(T) less its local MP2 in triple zeta, with its normal cut-offs, but for a tight one on pairs and looser ones on triples. The bases are jun-cc-pV(n+d)Z for H, B to F and Al to Cl, cc-pwCVnZ for the d block, and aug-cc-pwCVnZ less its highest diffuse shell for the heavier p block, with core potentials from Cu on. The d block's outer cores and the heavier p block's d shells are correlated, and other cores are frozen. On 14 small reactions of ours, the local approximation was 0.014 eV (0.6% of their mean size) from canonical CCSD(T) on average, and at most 0.04 eV (3%), and bound every complex a little too weakly.", "water": "With outer waters, a water molecule's chemical potential is the step from (H₂O)₁₂ to (H₂O)₁₃, by the means of about 16 searches of each. Without them, it's that of one molecule in the continuum, at 55.34 mol/L.", "properties": "Charges, spins and Wiberg's bond orders are of ωB97M-V's orbitals in SMD, in intrinsic atomic orbitals that are built on the free atoms' Hartree–Fock orbitals. The frontier levels are that calculation's too, where the lowest empty one is often a diffuse state, and the dipole is about the centre of mass.", "tests": "Of 464 species that were searched again with twice the starts, 13 came out over 14 kJ/mol lower with outer waters, which is 2.5 powers of ten in a constant, and 13 as much higher. The largest fall was 25 kJ/mol. Of 925 searches of outer waters on ions that had several, 1 ended over 25 kJ/mol above their middle one, or the lower of two. Such a stray is left out, but wouldn't be noticed in a complex with a ligand, which nearly always has only one. In 189 reactions with no outer waters, ωB97M-V/def2-QZVPPD was 2.9 kJ/mol from the main method on average (4.2% of their free energies' mean size). In 189 reactions with no outer waters, ωB97M-V by Psi4 was 0.9 kJ/mol from the main method on average (1.3% of their free energies' mean size).", "runs": "The runs below include those on rival forms, whose warnings needn't apply to the forms that are used."}, "results": [{"model": "with 12 outer waters", "equation": "[Ge(H₂O)₄]²⁺ + C₂O₄²⁻ ⇌ [Ge(C₂O₄)(H₂O)] + 3 H₂O", "known_error": "Against 553 binding constants that were measured, or follow from measured constants, ωB97M-V's values with 12 outer waters were 2.5 powers of ten off on average (50% of their mean size), with a mean error of +1.8. The other methods' average misses were: PBE0-D3(BJ) 3.3, r²SCAN-D4 2.9, CCSD(T) 2.5 (on 131). Between like-charged cases that differ only in the ion or the ligand, the 2741 changes were off by 67% of their measured mean size, and 92% of the 1754 of a power of ten or more had the right sign. Within one oxidation state, the 2708 changes were off by 67% of their measured mean size, and 92% of the 1736 of a power of ten or more had the right sign. The check of ωB97M-V, whose marks were 2 powers of ten, 50% and 85%, was missed. For the 172 with a ligand that we class, like this one, as binding by two donors, the mean error was +2.3, with a standard deviation of 1.8. For the 77 with this case's charges, the mean error was +2.1, with a standard deviation of 2.1. For the 9 with this ligand, the mean error was +1.9, with a standard deviation of 1.5. Too few have this ion to give an error for those.", "scatter": "Independent searches of one solute's outer waters scatter by about 6 kJ/mol, which here is a standard deviation of about 1.4 in the value.", "log₁₀ K of binding": {"ωB97M-V": 11.4, "PBE0-D3(BJ)": 12.2, "r²SCAN-D4": 10.8}, "agreement": "The 3 methods agree in sign, and span 1.4, or 12% of ωB97M-V's value. They share the structures and the model of the water, whose errors aren't in that spread."}, {"model": "with no outer waters", "equation": "[Ge(H₂O)₄]²⁺ + C₂O₄²⁻ ⇌ [Ge(C₂O₄)(H₂O)] + 3 H₂O", "known_error": "Against 553 binding constants that were measured, or follow from measured constants, ωB97M-V's values with no outer waters were 9.3 powers of ten off on average (185% of their mean size), with a mean error of +9.3. The other methods' average misses were: PBE0-D3(BJ) 10.0, r²SCAN-D4 10.1, LC-ωPBE-D3(BJ) 10.4, CCSD(T) 9.1 (on 188). Between like-charged cases that differ only in the ion or the ligand, the 2741 changes were off by 121% of their measured mean size, and 93% of the 1754 of a power of ten or more had the right sign. Within one oxidation state, the 2708 changes were off by 120% of their measured mean size, and 93% of the 1736 of a power of ten or more had the right sign. The check of ωB97M-V, whose marks were 2 powers of ten, 50% and 85%, was missed. For the 172 with a ligand that we class, like this one, as binding by two donors, the mean error was +9.8, with a standard deviation of 4.6. For the 77 with this case's charges, the mean error was +10.2, with a standard deviation of 3.4. For the 9 with this ligand, the mean error was +8.8, with a standard deviation of 1.9. Too few have this ion to give an error for those.", "log₁₀ K of binding": {"ωB97M-V": 27.8, "PBE0-D3(BJ)": 28.0, "r²SCAN-D4": 27.8, "LC-ωPBE-D3(BJ)": 29.5, "CCSD(T)": 31.6}, "agreement": "The 5 methods agree in sign, and span 3.8, or 14% of ωB97M-V's value. They share the structures and the model of the water, whose errors aren't in that spread.", "in_another_continuum": {"ωB97M-V in C-PCM": 38.9}}], "free_energy's_parts_kJ_per_mol": {"ωB97M-V energy in a vacuum": -1805.0, "ωB97M-V SMD solvation": 1682.8, "B3LYP-D4 nuclear motion, with spin and symmetry": -36.5, "total with no outer waters": -158.7, "ωB97M-V change to the model with outer waters": 93.8, "total with 12 outer waters": -64.9}, "species": [{"species": "[Ge(H₂O)₄]²⁺", "spin": "singlet", "coordination_number": 4, "shape": "distorted seesaw", "bonds_to_the_centre": [{"donor": "H₂O", "B3LYP-D4_lengths_Å": [2.044, 2.076, 2.271, 2.273], "ωB97M-V_bond_orders": [0.49, 0.47, 0.32, 0.33]}], "ωB97M-V_charges_e": {"Ge": 1.07, "H₂O, on average": 0.23}, "most_positive_proton": {"on": "O", "ωB97M-V_charge_e": 0.459, "B3LYP-D4_bond_length_Å": 0.976}, "ωB97M-V_levels_eV": {"highest filled": -10.765, "lowest empty": 0.534}, "ωB97M-V_dipole_D": 6.5, "ωB97M-V_SMD_solvation_energy_kJ_per_mol": -983.4, "CCSD_T1_diagnostic": 0.0112, "B3LYP-D4_zero_point_energy_kJ_per_mol": 257.7, "symmetry_number": 2, "searched": {"relaxations by the learned potential": 264, "constitutions ranked by DFT": 8, "forms that DFT began to relax": 6}, "other_forms": [{"form": "[Ge(H₂O)₅]²⁺", "spin": "singlet", "shape": "square pyramidal", "donors": {"H₂O": 5}, "free_energy_above_it_with_no_outer_waters_kJ_per_mol": {"ωB97M-V": 10.6, "PBE0-D3(BJ)": 9.4, "r²SCAN-D4": 7.6, "LC-ωPBE-D3(BJ)": 15.4}}, {"form": "[Ge(H₂O)₃]²⁺", "spin": "singlet", "shape": "trigonal pyramidal", "donors": {"H₂O": 3}, "free_energy_above_it_with_no_outer_waters_kJ_per_mol": {"ωB97M-V": 7.1, "PBE0-D3(BJ)": 8.3, "r²SCAN-D4": 10.9, "LC-ωPBE-D3(BJ)": 2.9}}], "its_clusters_with_outer_waters": [{"hydrogen_bonds_given_to_the_outer_waters": 8, "hydrogen_bonds_taken_from_them": 2, "ωB97M-V_charge_on_them_e": 0.69, "B3LYP-D4_bonds_to_the_centre_Å": {"H₂O": [2.003, 2.029, 2.2, 2.402]}, "ωB97M-V_chemical_potential_less_that_with_no_outer_waters_kJ_per_mol": -45.5}, {"its_form_in_this_cluster": {"form": "[Ge(H₂O)₃]²⁺", "spin": "singlet", "shape": "trigonal pyramidal", "donors": {"H₂O": 3}}, "hydrogen_bonds_given_to_the_outer_waters": 6, "hydrogen_bonds_taken_from_them": 0, "ωB97M-V_charge_on_them_e": 0.71, "B3LYP-D4_bonds_to_the_centre_Å": {"H₂O": [1.958, 1.982, 1.991]}, "ωB97M-V_chemical_potential_less_that_with_no_outer_waters_kJ_per_mol": -56.8}]}, {"species": "C₂O₄²⁻", "spin": "singlet", "ωB97M-V_most_negative_donor's_charge_e": -0.78, "ωB97M-V_levels_eV": {"highest filled": -8.676, "lowest empty": 1.176}, "ωB97M-V_dipole_D": 0.0, "ωB97M-V_SMD_solvation_energy_kJ_per_mol": -932.7, "CCSD_T1_diagnostic": 0.0196, "B3LYP-D4_zero_point_energy_kJ_per_mol": 61.3, "symmetry_number": 4, "searched": {"relaxations by the learned potential": 176, "constitutions ranked by DFT": 1, "forms that DFT began to relax": 2}, "its_clusters_with_outer_waters": [{"hydrogen_bonds_given_to_the_outer_waters": 0, "hydrogen_bonds_taken_from_them": 8, "ωB97M-V_charge_on_them_e": -0.58, "ωB97M-V_chemical_potential_less_that_with_no_outer_waters_kJ_per_mol": -24.8}, {"hydrogen_bonds_given_to_the_outer_waters": 0, "hydrogen_bonds_taken_from_them": 8, "ωB97M-V_charge_on_them_e": -0.53, "ωB97M-V_chemical_potential_less_that_with_no_outer_waters_kJ_per_mol": -19.6}, {"hydrogen_bonds_given_to_the_outer_waters": 0, "hydrogen_bonds_taken_from_them": 8, "ωB97M-V_charge_on_them_e": -0.59, "ωB97M-V_chemical_potential_less_that_with_no_outer_waters_kJ_per_mol": -25.5}]}, {"species": "[Ge(C₂O₄)(H₂O)]", "spin": "singlet", "coordination_number": 3, "shape": "distorted trigonal pyramidal", "bonds_to_the_centre": [{"donor": "carboxyl O of C₂O₄", "B3LYP-D4_lengths_Å": [1.957, 1.961], "ωB97M-V_bond_orders": [0.57, 0.57]}, {"donor": "H₂O", "B3LYP-D4_lengths_Å": [2.108], "ωB97M-V_bond_orders": [0.44]}], "ωB97M-V_charges_e": {"Ge": 1.02, "C₂O₄": -1.27, "H₂O": 0.25}, "most_positive_proton": {"on": "O", "ωB97M-V_charge_e": 0.453, "B3LYP-D4_bond_length_Å": 0.975}, "ωB97M-V_levels_eV": {"highest filled": -10.314, "lowest empty": 0.405}, "ωB97M-V_dipole_D": 14.0, "ωB97M-V_SMD_solvation_energy_kJ_per_mol": -140.9, "CCSD_T1_diagnostic": 0.0165, "B3LYP-D4_zero_point_energy_kJ_per_mol": 134.0, "symmetry_number": 1, "searched": {"relaxations by the learned potential": 220, "constitutions ranked by DFT": 21, "forms that DFT began to relax": 9}, "other_forms": [{"form": "[Ge(C₂O₄)(H₂O)₂]", "spin": "singlet", "shape": "seesaw", "donors": {"carboxyl O of C₂O₄": 2, "H₂O": 2}, "free_energy_above_it_with_no_outer_waters_kJ_per_mol": {"ωB97M-V": 7.0, "PBE0-D3(BJ)": 8.3, "r²SCAN-D4": 4.8, "LC-ωPBE-D3(BJ)": 11.8}}], "B3LYP-D4_harmonic_wavenumbers_cm⁻¹": "74 85 120 189 214 288 299 333 352 479 485 560 589 707 777 842 894 1233 1348 1586 1734 1761 3689 3770", "B3LYP-D4_atoms_Å": "Ge 0.000 0.000 0.000; O 1.754 0.871 -0.100; C 1.834 1.880 -0.924; O 2.835 2.538 -1.140; C 0.486 2.188 -1.650; O -0.478 1.377 -1.306; O 0.390 3.098 -2.452; O -0.598 1.362 1.493; H -0.096 2.197 1.559; H -0.648 0.993 2.395", "its_clusters_with_outer_waters": [{"hydrogen_bonds_given_to_the_outer_waters": 2, "hydrogen_bonds_taken_from_them": 3, "ωB97M-V_charge_on_them_e": 0.13, "B3LYP-D4_bonds_to_the_centre_Å": {"carboxyl O of C₂O₄": [1.986, 2.014], "H₂O": [1.952]}, "ωB97M-V_chemical_potential_less_that_with_no_outer_waters_kJ_per_mol": -7.7}], "the_first_cluster's_B3LYP-D4_atoms_Å": "Ge 0.000 0.000 0.000; O 1.496 1.161 -0.686; C 1.137 2.160 -1.432; O 1.888 2.974 -1.951; C -0.403 2.253 -1.633; O -1.066 1.311 -1.043; O -0.895 3.160 -2.292; O -0.259 1.145 1.559; H -0.084 2.176 1.426; H 0.172 0.841 2.430; O 6.252 6.553 1.302; H 6.501 5.978 0.542; H 6.336 7.475 0.972; O 3.612 5.694 1.080; H 3.797 4.940 0.472; H 4.506 6.071 1.259; O 3.821 1.218 0.862; H 4.372 0.434 0.714; H 3.019 1.090 0.310; O 0.166 3.576 1.147; H -0.675 4.097 1.205; H 0.802 3.952 1.813; O 3.130 1.924 3.396; H 3.449 1.632 2.505; H 3.890 1.841 3.992; O 6.725 4.749 -0.782; H 5.843 4.309 -0.824; H 6.848 5.151 -1.656; O -2.218 4.903 1.158; H -2.793 4.593 1.873; H -2.665 4.611 0.324; O 2.018 4.449 2.913; H 2.462 3.602 3.140; H 2.655 4.926 2.323; O 0.873 0.482 3.800; H 1.089 -0.462 3.856; H 1.746 0.949 3.737; O 6.442 9.222 0.465; H 7.339 9.472 0.192; H 5.893 9.406 -0.313; O 4.258 3.551 -0.571; H 3.505 3.385 -1.178; H 4.276 2.745 -0.007; O -3.306 4.118 -1.248; H -2.534 3.712 -1.700; H -3.949 3.398 -1.157"}], "run_times": ["a search by a learned potential (OrbMol-v2, with a cheap continuum), with single points by B3LYP-D4 in C-PCM water in PySCF, 3 runs (3 to 16 atoms): 18 to 63 s each on 8 vCPUs (AMD EPYC, Intel Xeon).", "relaxation of the likeliest forms by B3LYP-D4 in C-PCM water, in PySCF, 2 runs (16 atoms): 370 to 496 s each on 8 vCPUs (AMD EPYC).", "a search by a learned potential (OrbMol-v2, with a cheap continuum), with single points and forces by B3LYP-D4 in C-PCM water in PySCF (16 atoms): 80 s on 8 vCPUs (AMD EPYC).", "relaxation of the likeliest forms by B3LYP-D4 in C-PCM water, in PySCF, 2 runs (3 to 6 atoms): 17 to 27 s each on 4 vCPUs (AMD EPYC).", "vibrations by B3LYP-D4 in C-PCM water, in PySCF, 5 runs (3 to 13 atoms): 5 to 278 s each on 4 vCPUs (AMD EPYC, Intel Xeon).", "def2-TZVPD single points in PySCF, in four functionals in SMD water, and in ωB97M-V also in C-PCM and a vacuum, 10 runs (3 to 16 atoms): 11 to 348 s each on 4 vCPUs (AMD EPYC, Intel Xeon).", "vibrations by B3LYP-D4 in C-PCM water, in PySCF, 2 runs (13 to 16 atoms): 165 to 170 s each on 16 vCPUs (AMD EPYC).", "a search of outer waters by a learned potential (OrbMol-v2, with a cheap continuum), 9 runs (42 to 52 atoms): 415 to 1,018 s each on 32 vCPUs (AMD EPYC, Intel Xeon).", "relaxation with outer waters by B3LYP-D4 in C-PCM water, in PySCF, 9 runs (42 to 52 atoms): 591 to 2,362 s each on 16 vCPUs (AMD EPYC, Intel Xeon).", "def2-TZVPD single points in PySCF, in three functionals in SMD water, 9 runs (42 to 52 atoms): 539 to 1,017 s each on 16 vCPUs (AMD EPYC, Intel Xeon).", "vibrations with outer waters by B3LYP-D4 in C-PCM water, in PySCF, 9 runs (42 to 49 atoms): 926 to 1,773 s each on 32 vCPUs (AMD EPYC, Intel Xeon).", "a search by a learned potential (OrbMol-v2, with a cheap continuum), with single points and forces by B3LYP-D4 in C-PCM water in PySCF (16 atoms): 209 s on 16 vCPUs (AMD EPYC)."]}